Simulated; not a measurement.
{"formula": "Mo2Rh2Pt", "space_group": "C2/c", "property": "optical response and colour of a metal", "method": {"name": "r²SCAN", "program": "dft", "known_error": "In our tests on 21 metals, its reflectance near 633 nm missed the measured one by 4 percentage points in the median, but by 19 to 28 in copper, TiN and AuAl₂, and in an earlier test by 38 in VN."}, "notes": ["The spectrum is that of independent particles, without local fields or spin–orbit coupling. The free electrons' damping isn't calculated, but taken as 0.1 eV. The transitions between bands are smeared by 0.1 eV, and their lifetimes, which would smooth peaks and dips, are left out.", "A reflectance is a flat surface's at normal incidence, and the colour is that of its mirror reflection in daylight. They and ε are means over polarisations. The film is free-standing and has that mean ε, and the sunlight is AM1.5G. The sphere is far smaller than the wavelength, and a value for a range is a mean over photon energy.", "The lowest plasmon is taken as the first energy at which ε₁ rises through zero with an ε₂ under 2, or under 5 if that zero is sharp. The strongest peak of energy loss can lie far higher. Over 8 eV ε₁ often grazes zero, so the plasmon can be many eV wide, and another zero could have counted. Its energy hasn't been tested against measurement."], "values": {"unscreened_plasma_energy_of_free_electrons_eV": 3.72, "least_unscreened_plasma_energy_over_polarisations_eV": 3.45, "polarisation_of_plasmon_and_onset": "in the direction in which the crystal conducts best", "lowest_plasmon_eV": 10.57, "interband_onset_eV": null, "reflectance_percent": {"450 nm": 65, "550 nm": 65, "633 nm": 65, "650 nm": 65}, "permittivity_at_633_nm": {"ε1": -0.97, "ε2": 41}, "interband_ε2": {"0.5 eV": 132, "0.75 eV": 86, "1 eV": 72, "1.25 eV": 57, "1.5 eV": 47, "2 eV": 41, "3 eV": 32, "5 eV": 10}, "plasmonic_quality_−ε1/ε2_at_633_nm": 0.02, "colour_CIELAB": {"L*": 84, "a*": 0, "b*": 0, "C*": 0}, "sunlight_absorbed_by_an_opaque_piece_percent": 32, "daylight_through_a_10_nm_film_percent": 9, "width_of_hyperbolic_range_eV": 0.0, "absorption_of_a_small_sphere_in_water_um2_per_um3": {"400 to 700 nm": 7.0, "700 to 1350 nm": 2.7}, "mean_interband_ε2_from_800_to_2500_nm": 73}, "structure": {"cell": {"a": 9.242, "b": 4.792, "c": 7.107, "beta": 111.52}, "sites": [["Mo", "8f", 0.106, 0.1595, 0.4653], ["Rh", "8f", 0.1958, 0.327, 0.1495], ["Pt", "4e", 0, 0.6658, 0.25]], "relaxed_in": "r²SCAN", "starting_structure": "a calculated one from the Alexandria database"}, "ground_state": {"method": "r²SCAN", "program": "dft", "energy_above_hull_meV_per_atom": 80, "magnetic_order": "none"}, "notes_on_the_results": {"notes": ["The free electrons' plasma energy is 3.72 eV (4.0 at 14° from a, 3.7 along b and 3.4 at 35° from c). The plasmon is given for light polarised in the direction in which the crystal conducts best. With the transitions between bands, the lowest plasmon lies at 10.57 eV, where that polarisation's ε₁ rises through zero and ε₂, with the free electrons' part, is 1.8.", "For light polarised in the direction in which the crystal conducts best, the ε₂ of the transitions between bands is already over 1 at 0.3 eV, the lowest energy that is looked at, so no onset is given. A clear window, in which it stays under 1 just above the plasmon, is looked for only where the plasmon lies under 5 eV.", "At 633 nm, by axis, ε is −9.9 + 45i at 45° from a, 1.2 + 41i at 24° from c and 5.9 + 38i along b. Depending on the polarisation, the reflectance runs from 61 to 69%, a contrast of 8 points.", "The absorption of a small sphere of it in water has no strong, clear peak between 0.5 and 5 eV, but rises to 42 μm² per μm³ by 5 eV. The sphere's plasmon needs ε₁ near −3.5 and a small ε₂.", "From 0.82 eV to 2.98 eV, ε₁ is negative for one polarisation and positive for another. But to count as hyperbolic it has to be larger in size than ε₂ in both, and no such range is 0.05 eV wide. Within that stretch it comes nearest at 1.86 eV, where ε is −8.3 + 49i at 39° from a and 6.3 + 39i along b."]}, "run_times": {"this_property": ["r²SCAN single point with independent-particle optics (10 atoms, 400 k-points, 177 bands, k·p interpolation between the k-points): 3.9 min on 4 vCPUs (Intel Xeon)."]}}